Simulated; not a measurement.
{"formula": "K3YF6", "space_group": "P2_1/c", "property": "the optical frequencies, with the atoms that move in each", "method": {"name": "lattice dynamics at Γ, starting from the crystal as relaxed in HSEsol", "program": "our DFT code", "run_in": "HSEsol", "as_run": ["Our DFT code calculated the vibrations at Γ by perturbation theory in HSEsol, for the relaxed crystal. The force constants come from a coarser k-mesh than usual, and are corrected by the change that r²SCAN shows between the two."], "in_general": "The harmonic frequencies at the zone centre of the primitive cell are calculated in the ground state's own method and magnetic order, for a metal or an insulator. They leave out the longitudinal shift, anharmonicity and the rest of the zone, so they can't show that a crystal is stable. Against 15 or more crystals' measurements, r²SCAN's and HSE06's highest frequency was typically 2 or 3% off, more if soft. Our DFT code gives the force constants, or VASP the forces on displaced atoms, from which our own scripts take them. The scripts impose the crystal's symmetry and the acoustic sum rule, and find the modes."}, "notes": ["Our DFT code calculated the vibrations at Γ by perturbation theory in HSEsol, for the relaxed crystal. The force constants come from a coarser k-mesh than usual, and are corrected by the change that r²SCAN shows between the two."], "values": {"lowest_optical_vibration_at_Γ_in_cm⁻¹": 36, "highest_vibration_at_Γ_without_the_longitudinal_shift_in_cm⁻¹": 472}, "structure": {"cell": {"a": 6.259, "b": 6.514, "c": 10.795, "beta": 124.24}, "sites": [["K", "2a", 0, 0, 0], ["K", "4e", 0.2226, 0.0536, 0.7424], ["Y", "2d", 0.5, 0, 0.5], ["F", "4e", 0.1715, 0.1787, 0.4498], ["F", "4e", 0.2502, 0.7335, 0.4223], ["F", "4e", 0.3972, 0.0645, 0.2766]], "relaxed_in": "HSEsol", "starting_structure": "a calculated one from the Materials Project"}, "notes_on_the_results": {"notes": ["Optical vibrations at Γ in cm⁻¹, each with the element that has the largest share of its kinetic energy: 36 (56% F), 37 (61% F), 42 (62% F), 54 (80% F), 71 (81% F), 77 (40% K), 78 (66% K), 82 (38% K), 93 (63% K), 98 (67% F), 100 (63% F), 103 (66% F), 104 (89% K), 104 (71% K), 109 (53% K), 111 (57% K), 115 (71% K), 128 (46% F), 131 (73% F), 131 (70% K), 140 (71% K), 143 (53% K), 145 (69% K), 145 (72% K), 152 (55% F), 153 (50% K), 157 (50% F), 160 (51% F), 162 (44% K), 170 (55% K), 173 (46% F), 177 (47% K), 190 (73% F), 191 (73% F), 194 (91% F), 201 (64% F), 211 (100% F), 219 (54% F), 219 (100% F), 220 (85% F), 222 (97% F), 228 (62% F), 230 (52% F), 242 (99% F), 244 (75% F), 368 (100% F), 377 (100% F), 379 (100% F), 380 (74% F), 384 (73% F), 388 (73% F), 403 (72% F), 403 (99% F), 408 (73% F), 420 (69% F), 470 (100% F), 472 (100% F). In a polar crystal these are the transverse frequencies.", "Each element's frequency in cm⁻¹, if one of its atoms moved in every primitive cell, all in step, with the other atoms held, as a root mean square over sites and directions: K 135, Y 239 and F 258. The root mean square of all the frequencies at Γ, with the three acoustic ones as zero, is 226 cm⁻¹."]}, "run_times": {"this_calculation": ["Our DFT code, HSEsol DFPT Γ-point phonons with their ground state (20 atoms, 12 k-points): 39 min on 16 vCPUs (AMD EPYC).", "Our DFT code, r²SCAN DFPT Γ-point phonons with their ground state, 2 runs (20 atoms): 25 s (24 k-points) and 51 s (12 k-points) on 16 vCPUs.", "Together these used 11 vCPU-hours."]}}